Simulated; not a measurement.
{"formula": "ZnNiCr4S8", "space_group": "F-43m", "property": "magnetic ordering temperature, exchange couplings and magnons", "method": {"name": "r²SCAN linear response, with a classical Monte Carlo", "program": "The DFT code and UppASD 6.0.2"}, "notes": ["The spins are turned slightly, with all the electrons free to relax, and the energy is mapped on E = −Σ J e·e over pairs of unit vectors, so a positive J favours parallel spins.", "In a ferrimagnet the Curie–Weiss temperature describes only the susceptibility far above the transition, and says little about the transition itself.", "The Curie–Weiss temperature is much rougher than an ordering temperature, and can have the wrong sign where couplings compete.", "A coupling's neighbours are the number of such pairs that an atom of its first site has, on average.", "The remaining notes are on the crystal's structure and ground state.", "r²SCAN's large moments can open a gap in a chalcogenide or pnictide of Fe, Co or Ni that is really a metal, as FeSe is, though a real gap may also be over twice as wide.", "r²SCAN can choose the wrong magnetic order, or give one to a crystal that really has none."], "caution": "Some of these results are doubtful; see the notes after them.", "values": {"curie_temperature_K": 191, "mean_field_temperature_K": 270, "curie_weiss_temperature_K": -43, "model_keeps_the_order": true, "magnon_bandwidth_meV": 131, "spin_wave_stiffness_meV_Å2": 119, "exchange_stiffness_pJ_per_m": 1.9, "mean_spins_with_what_they_induce_μB": {"Ni": 1.69, "Cr": 2.92}, "chief_couplings": [{"pair": "Cr–Cr", "distance_Å": 3.49, "neighbours": 3, "spins": "parallel", "J_meV": 3.5}, {"pair": "Cr–Cr", "distance_Å": 3.53, "neighbours": 1.5, "spins": "parallel", "J_meV": 10.0}, {"pair": "Cr–Cr", "distance_Å": 3.53, "neighbours": 1.5, "spins": "parallel", "J_meV": 5.6}, {"pair": "Cr–Cr", "distance_Å": 7.03, "neighbours": 12, "spins": "parallel", "J_meV": {"from": -1.5, "to": -0.3}}, {"pair": "Ni–Cr", "distance_Å": 4.12, "neighbours": 6, "spins": "opposed", "J_meV": -13.9}, {"pair": "Ni–Cr", "distance_Å": 4.12, "neighbours": 3, "spins": "opposed", "J_meV": -8.6}, {"pair": "Ni–Cr", "distance_Å": 4.12, "neighbours": 3, "spins": "opposed", "J_meV": -0.2}, {"pair": "Ni–Cr", "distance_Å": 6.46, "neighbours": 6, "spins": "opposed", "J_meV": -1.4}, {"pair": "Ni–Cr", "distance_Å": 6.46, "neighbours": 6, "spins": "opposed", "J_meV": -0.7}, {"pair": "Ni–Ni", "distance_Å": 7.03, "neighbours": 6, "spins": "parallel", "J_meV": -2.1}, {"pair": "Ni–Ni", "distance_Å": 7.03, "neighbours": 6, "spins": "parallel", "J_meV": -0.2}]}, "structure": {"cell": {"a": 9.935}, "sites": [["Zn", "4a", 0, 0, 0], ["Ni", "4c", 0.25, 0.25, 0.25], ["Cr", "16e", 0.6243, 0.6243, 0.6243], ["S", "16e", 0.3824, 0.3824, 0.3824], ["S", "16e", 0.8654, 0.8654, 0.8654]], "relaxed_in": "r²SCAN", "starting_structure": "a calculated one, made by putting other elements into a structure from the Materials Project or the Crystallography Open Database and relaxing it with the learned potential PET-OMat"}, "ground_state": {"method": "r²SCAN", "program": "dft", "energy_above_hull_meV_per_atom": 3, "magnetic_order": "ferrimagnetic"}, "notes_on_the_results": {"notes": ["In this calculation it is an insulator, with a gap of 0.38 eV. That is judged on a k-mesh, between whose points so narrow a gap may close.", "All of one atom's couplings add up to: Ni +109, Cr +55.4 meV. In such a sum each counts as positive where it favours this order. The model fades them out between 7 and 14 Å, and each sum is of the faded ones, though the chief couplings are given whole. Pairs that the crystal's symmetry relates have different couplings in this order, which no Heisenberg model on a rigid lattice would give. One cause may be that the order strains the cell, so that the pairs' lengths differ from those listed by up to 0.06 Å. The couplings are therefore averaged for all but the magnons, and then add up to: Ni +109, Cr +55.4 meV. In the model, parallel spins lie 49 meV per spin above this order, with the structure held.", "In the model this order is stable against every small turn, so no spiral, canting or other order lies lower.", "The magnons are from linear spin-wave theory without anisotropy. Their stiffness is the geometric mean of three principal values that run from 85 to 140 meV Å².", "The response is on a k-mesh of 64 points, with a smearing of 0.05 eV.", "With the same couplings, quantum spins that all had one S would have mean-field and Curie–Weiss temperatures (S + 1)/S times as large as these classical ones. But the model's moments differ in size, and if the real spins do too, no such factor holds.", "For Cr, Mn, Fe and Ni, r²SCAN's couplings are usually too strong (judging by Alaei et al., arXiv:2504.15764). Classical spins order too low, which partly hides that in the temperature.", "The remaining notes are on the crystal's structure and ground state.", "A distortion to a lower symmetry strains the crystal by up to 1.3% and shifts atoms by up to 0.05 Å, which is averaged out in the structure that is given."]}, "run_times": {"this_property": ["r²SCAN single point (28 atoms, 32 k-points, spin-polarised, light settings): 30 s on 4 vCPUs (AMD EPYC).", "r²SCAN single point with exchange couplings (28 atoms, 64 k-points, spin-polarised): 7.1 min on 16 vCPUs (Intel Xeon).", "UppASD, classical Heisenberg Monte Carlo temperature scan with the model's ground state and spin waves (10 spins and 1,192 couplings per cell, supercells of some thousands of spins): 3.2 min on 2 vCPUs (AMD EPYC).", "Together these used 2.0 vCPU-hours."]}}